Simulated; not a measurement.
{"formula": "C12H14Br2I4N2Pb", "space_group": "P2_1/c", "property": "refractive index and optical absorption", "method": {"name": "r²SCAN+rVV10 by independent particles, moved to HSE06's gap, without excitons, local fields, phonons or spin–orbit coupling", "program": "dft", "known_error": "In our tests on 54 crystals with direct gaps over 1.2 eV, it missed the refractive index measured below the gap by 3% on average, while Abbe numbers were about a quarter too high, and absorption near the edge was often only half the measured."}, "notes": ["Local fields would lower the index and the absorption most for light polarised perpendicular to its layers. In our tests on four layered semiconductors, that index less the one within the layers was 0.2 to 0.6 too high, so a large birefringence may be half the real one, and a small one many times too small or of the wrong sign. If p, d or f levels of Pb and I form a band edge, spin–orbit coupling mixes them, which can shrink the spread between polarisations.", "The onsets share the error of HSE06's gap. In our tests on ten halides of Tl or Pb, HSE06 without spin–orbit coupling missed the measured gap by 0.3 eV on average, either way.", "In our tests on five halides of Tl or Pb, HSE06's gap with the coupling was 0.4 to 1.0 eV narrower than the measured one.", "The remaining notes are on the crystal's structure and ground state.", "Without spin–orbit coupling, the gap in r²SCAN+rVV10 of a halide of Tl or Pb is typically about 10% too narrow.", "With spin–orbit coupling a gap in r²SCAN+rVV10 is usually too narrow, so it needn't be nearer the real one than the gap without."], "caution": "Some of these results are doubtful; see the notes after them.", "structure": {"cell": {"a": 15.439, "b": 8.04, "c": 9.081, "beta": 99.83}, "sites": [["N", "4e", 0.1817, 0.0046, 0.4656], ["H", "4e", 0.1324, 0.5625, 0.0023], ["H", "4e", 0.1698, 0.1297, 0.4839], ["H", "4e", 0.1775, 0.5103, 0.8516], ["H", "4e", 0.2361, 0.0347, 0.7585], ["H", "4e", 0.3164, 0.6203, 0.8493], ["H", "4e", 0.386, 0.5174, 0.3957], ["H", "4e", 0.4669, 0.6745, 0.9873], ["Pb", "2a", 0, 0, 0], ["C", "4e", 0.2689, 0.5395, 0.0467], ["C", "4e", 0.2865, 0.5119, 0.1995], ["C", "4e", 0.3317, 0.5997, 0.9689], ["C", "4e", 0.3706, 0.5415, 0.2768], ["C", "4e", 0.4161, 0.6297, 0.046], ["C", "4e", 0.4345, 0.5979, 0.1982], ["I", "4e", 0.0394, 0.6712, 0.1977], ["I", "4e", 0.2052, 0.0758, 0.0805], ["Br", "4e", 0.4477, 0.1231, 0.2011]], "relaxed_in": "r²SCAN+rVV10", "starting_structure": "a measured one from the Crystallography Open Database"}, "values": {"refractive_index_at_long_wavelengths": 2.01, "electronic_permittivity": 4.04, "refractive_index_at_589_nm": 2.12, "refractive_index_at_589_nm_by_polarisation": {"along b": 1.99, "at 30° from c": 2.14, "at 40° from a": 2.22}, "birefringence_at_long_wavelengths": 0.216, "birefringence_at_589_nm": 0.23, "abbe_number": 11, "onset_of_direct_absorption_at_1_per_μm_eV": 2.84, "onset_above_band_gap_eV": 0.01, "onset_of_direct_absorption_at_10_per_μm_eV": 3.6, "direct_absorption_at_589_nm_per_μm": 0, "efficiency_of_an_ideal_solar_cell_0.5_μm_thick_by_direct_absorption_percent": 5.9}, "ground_state": {"method": "r²SCAN+rVV10", "program": "dft", "energy_above_hull_meV_per_atom": 166, "magnetic_order": "none"}, "notes_on_the_results": {"notes": ["Every transition is moved up by 0.31 eV, which makes the least direct gap 2.84 eV, as in HSE06. That is also its band gap.", "The transition across r²SCAN+rVV10's least direct gap, at Γ, is allowed: its Kane energy 2|p|²/m is 1.78 eV, as a mean over polarisations.", "Some polarisation reaches 1 per μm at 2.84 eV, and at 3.56 eV all of them do, a spread of 0.72 eV. The first polarisation lies along b and the last perpendicular to the bc plane, 90° apart.", "Up to 10 eV, the mean ε₂, smoothed by 0.1 eV, has peaks of 5.8 at 4.8 eV, 3.1 at 7.8 eV and 3.9 at 9.1 eV.", "Sunlight (AM1.5G) offers 2.8 mA/cm² above the band gap of 2.84 eV, of which a film 500 nm thick on a mirror, with no reflection at its front, absorbs 2.5. With only the radiative loss of a perfect absorber with that gap, a film's efficiency would be 5.9%.", "Spin–orbit coupling, which is left out, narrows the least direct gap by 0.76 eV, and may move the onsets by as much. The absorption at 589 nm could then be much stronger. The Abbe number would be lower, with the edge so near to blue light. A solar cell's efficiency could be far from this one.", "The remaining notes are on the crystal's structure and ground state.", "The ground state's band edges weren't searched for again with spin–orbit coupling, so its gap with that may be too wide."]}, "run_times": {"this_property": ["HSE06 single point with band energies (70 atoms, 9 k-points, bands at 7 k-points): 57 s on 32 vCPUs (AMD EPYC).", "r²SCAN+rVV10 single point with independent-particle optics (70 atoms, 18 k-points, 395 bands, k·p interpolation between the k-points): 82 s on 16 vCPUs (AMD EPYC).", "r²SCAN+rVV10 single point with independent-particle optics (70 atoms, 18 k-points, 1 k-point for the optics, 114 empty bands): 62 s on 16 vCPUs (AMD EPYC).", "Together these used 69 vCPU-minutes."]}}